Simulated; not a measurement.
{"formula": "MnNi6Zn", "space_group": "P4/mmm", "property": "relaxed structure and formation energy", "method": {"name": "r²SCAN", "program": "dft", "known_error": "On magnetic metals in our tests, it missed measured formation enthalpies by 0.08 eV per atom and volumes by 2% on average. Its competing phases and elements may have used any of our builds. Put on one zero, their energies agreed within 0.13 meV per atom in nine of ten, but about one magnetic run in fifty ended in another state."}, "notes": ["A learned potential took the relaxation's first steps, and DFT finished it. No distortion of lower symmetry was looked for, except any that an order of spins or orbitals brings, so the crystal may be unstable against one.", "The hull is built from a list of measured and predicted phases of these elements, in the same method. Most of those were relaxed by a learned potential and then loosely by DFT, which in a few left the potential's cell as it was.", "In our tests the cohesive energies of 22 transition metals missed by 0.4 eV per atom on average, and a compound carries its elements' errors in proportion.", "The states at the Fermi level are averaged over about 0.1 eV.", "A label such as Ni1 counts that element's sites, in the structure's order.", "The formation energy is relative to antiferromagnetic δ-Mn (lower in r²SCAN than its usual form), ferromagnetic fcc Ni and hcp Zn.", "Our list of phases has no other structure of this formula, so none was compared.", "r²SCAN can give a metal moments that are too large, or that the real one lacks, and can choose the wrong order."], "values": {"formation_energy_eV_per_atom": -0.151, "energy_above_hull_meV_per_atom": 14, "cohesive_energy_eV_per_atom": 4.23, "band_gap_eV": 0.0, "states_at_fermi_level_per_eV_per_atom": 0.58, "unenhanced_sommerfeld_coefficient_mJ_per_K2_per_mol_of_atoms": 1.37, "density_g_per_cm3": 8.87, "volume_Å3_per_atom": 11.06, "magnetic_order": "ferromagnetic", "kind_of_order_is_decided_in_this_method": true, "net_moment_μB_per_formula_unit": 6.66, "dimensions_of_bonding": 3, "is_polar": false, "nearest_neighbours_Å": {"Ni–Zn": 2.49, "Mn–Ni": 2.5, "Ni–Ni": 2.5}, "neighbours": {"Mn": "12 Ni (8 at 2.50 and 4 at 2.51 Å) [cuboctahedron]", "Ni1": "8 Ni at 2.50 Å, 2 Mn at 2.51 Å and 2 Zn at 2.51 Å [cuboctahedron]", "Ni2": "2 Zn at 2.49 Å, 8 Ni (6 at 2.50 and 2 at 2.51 Å) and 2 Mn at 2.50 Å [cuboctahedron]", "Zn": "12 Ni (8 at 2.49 and 4 at 2.51 Å) [cuboctahedron]"}, "shortest_distances_of_other_pairs_Å": {"Mn–Mn": 3.52, "Zn–Zn": 3.52, "Mn–Zn": 3.55}, "lowest_mixture_of_other_formulas": [{"formula": "MnNi3", "space_group": "Pm-3m", "share_of_atoms": 0.5, "formation_energy_eV_per_atom": -0.203, "structure_is_from": "the Materials Project"}, {"formula": "NiZn", "space_group": "P4/mmm", "share_of_atoms": 0.25, "formation_energy_eV_per_atom": -0.254, "structure_is_from": "the Materials Project"}, {"formula": "Ni", "share_of_atoms": 0.25}], "energy_above_that_mixture_meV_per_atom": 14}, "structure": {"cell": {"a": 5.014, "c": 3.519}, "sites": [["Mn", "1a", 0, 0, 0], ["Ni", "2f", 0, 0.5, 0], ["Ni", "4k", 0.2507, 0.2507, 0.5], ["Zn", "1c", 0.5, 0.5, 0]], "relaxed_in": "r²SCAN", "before_relaxation": {"source": "a calculated one from the Alexandria database", "space_group": "P4/mmm", "cell": {"a": 5.077, "c": 3.533}, "sites": [["Mn", "1a", 0, 0, 0], ["Ni", "2f", 0, 0.5, 0], ["Ni", "4k", 0.2492, 0.2492, 0.5], ["Zn", "1c", 0.5, 0.5, 0]]}}, "notes_on_the_results": {"notes": ["The relaxed crystal is itself among the listed phases, one from Alexandria."]}, "run_times": {"relaxation_and_ground_state": ["The learned potential PET-OMat, first guess at the structure, which DFT may not use (8 atoms): 10 s on 4 vCPUs (Intel Xeon).", "r²SCAN single point, 9 runs (spin-polarised): from 9 s (8 atoms, 175 k-points) to 27 s (16 atoms, 192 k-points, light settings) on 4 vCPUs (AMD EPYC), summing to 2.4 min.", "r²SCAN single point, 4 runs (spin-polarised): from 9 s (16 atoms, 180 k-points, light settings) to 78 s (32 atoms, 256 k-points) on 16 vCPUs (AMD EPYC), summing to 2.5 min.", "r²SCAN relaxation, 5 runs (spin-polarised): from 7 s (8 atoms, 432 k-points, 5 steps) to 1.8 min (32 atoms, 256 k-points, 4 steps) on 16 vCPUs (AMD EPYC), summing to 4.3 min.", "r²SCAN single point, 2 runs (spin-polarised, light settings): 45 s (16 atoms, 192 k-points) and 1.9 min (32 atoms, 128 k-points) on 16 vCPUs (AMD EPYC).", "r²SCAN single point (16 atoms, 192 k-points, spin-polarised, light settings): 53 s on 4 vCPUs (AMD EPYC).", "r²SCAN single point with band energies (8 atoms, 980 k-points, bands at 249 k-points, spin-polarised): 17 s on 16 vCPUs (AMD EPYC).", "Together these used 2.8 vCPU-hours."]}}